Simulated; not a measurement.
{"formula": "GaNbO4", "space_group": "C2/m", "property": "vacancy", "of": {"defect": "Nb vacancy", "charge": 0}, "method": {"name": "r²SCAN supercell, relaxed in a fixed cell", "program": "our DFT code", "known_error": "In 25 pure metals the vacancy's energy was 0.3 eV from the measured one on average and up to 1.1 eV off, and five vacancies other than O's in compounds with a gap were 0.2 to 1.1 eV too low; no alloy or metallic compound was checked, and of magnetic compounds only two oxides, whose O vacancies were 0.3 and 0.9 eV too high."}, "notes": ["Those differ slightly, which adds to the error of any difference between the runs, and can by itself fail a check.", "It is in a supercell of 96 atoms that repeats every 10.1 Å.", "In the compound the chemical potential of Nb is at most its element's, and wherever it is lower, the vacancy costs less by as much.", "Only the neutral defect was calculated, though in a crystal with a gap a charged one may cost less.", "The remaining notes are on the crystal's structure and ground state.", "In a wide-gap oxide of Ti, V, Nb, Ta, Mo or W, the gap in r²SCAN is typically 0 to 15% below the measured edge of absorption, by our tests."], "caution": "Some of these results are doubtful; see the notes after them.", "values": {"formation_energy_with_its_atom_put_in_its_element_eV": 14.2, "the_same_with_no_atom_moved_eV": 18.85, "element_as": "bcc Nb (space group Im-3m)", "change_of_net_moment_muB": 1.0, "is_lower_by_another_search": true}, "structure": {"cell": {"a": 12.491, "b": 3.795, "c": 6.622, "beta": 107.9}, "sites": [["Ga", "4i", 0.1976, 0, 0.316], ["Nb", "4i", 0.1035, 0, 0.7323], ["O", "4i", 0.0543, 0, 0.3649], ["O", "4i", 0.1379, 0, 0.0162], ["O", "4i", 0.259, 0, 0.6454], ["O", "4i", 0.3621, 0, 0.2979]], "relaxed_in": "r²SCAN", "starting_structure": "a measured one from the Crystallography Open Database"}, "ground_state": {"method": "r²SCAN", "program": "our DFT code", "energy_above_hull_meV_per_atom": 0, "magnetic_order": "none"}, "notes_on_the_results": {"notes": ["Relaxing moves the nearest atoms: 4 O by between 0.27 Å inwards and 0.05 Å outwards. That counts only the distance from the site, and the whole move is up to 2.10 Å. The distances that shorten by 0.4 Å or more, to under 3.6 Å, are 2 O–O from 2.86 to 1.35 Å, 1 Nb–O from 4.20 to 3.04 Å, 1 Nb–O from 4.95 to 3.44 Å, 1 Nb–O from 3.95 to 3.44 Å, 1 Ga–O from 4.09 to 2.89 Å, 1 O–O from 2.98 to 2.23 Å and 7 more, which may include new bonds.", "The crystal's gap in r²SCAN is 4.05 eV, and the vacancy leaves 1.0 electrons in it, about 0.3 eV above the valence band, and 1.0 empty states in it, about 1.8 eV above the valence band. Further filled levels lie up to about 0.3 eV above the valence band.", "Many real oxides, nitrides and halides trap a hole on one or two anions beside a cation's vacancy, and a functional without exact exchange tends to spread it. So such a vacancy's empty levels may lie much deeper in the gap, and nothing here shows that it is a shallow acceptor.", "A learned potential (PET-OMat) gave DFT its first guess. It also pushed the atoms around this vacancy to look for other minima, and the lowest that it reached in that way led DFT to a higher form. Six further starting structures for DFT had a new bond or two between the vacancy's anions. One of those gave the lowest form. Also relaxed: the same site from a pushed guess, 0.43 eV higher (its largest move is O's 2.00 Å, its shortest new contact is O–O at 1.26 Å and its highest filled level lies about 0.5 eV above the valence band); the same site from its first guess, 0.56 eV higher (its largest move is O's 2.44 Å, its shortest new contact is O–O at 1.19 Å and its highest filled level lies about 0.5 eV above the valence band); the same site from a starting structure with bonded anions, 2.69 eV higher (its largest move is O's 1.99 Å, its shortest new contact is O–O at 1.33 Å and its highest filled level lies about 1.2 eV above the valence band); the same site from a starting structure with bonded anions, 3.18 eV higher; the same site from the undistorted crystal, 3.80 eV higher; the same site from a starting structure with bonded anions, 4.29 eV higher; the same site from a starting structure with bonded anions, 5.39 eV higher.", "Our separate study of its charges, by VASP in the same functional, gave the neutral vacancy 13.69 eV against its element. So a lower form may have been missed here, though that study's supercell and single k-point may account for a few tenths of an eV.", "The remaining notes are on the crystal's structure and ground state.", "The crystal's relaxation began in space group C2 with 12 atoms in the primitive cell, and ended within 0.03 Å of the higher symmetry of space group C2/m."]}, "run_times": {"this_property": ["The learned potential PET-OMat, relaxations of a supercell with a vacancy (95 atoms, 1 defect position): 2.9 min on 16 vCPUs (AMD EPYC).", "Our DFT code, r²SCAN relaxation in a fixed cell, 19 runs (9 k-points): from 70 s (96 atoms, 6 steps) to 5.5 min (95 atoms, spin-polarised, 9 steps) on 16 vCPUs (AMD EPYC), summing to 59 min.", "Our DFT code, r²SCAN single point, 18 runs (95 atoms, spin-polarised): from 59 s to 2.2 min (both of those: 9 k-points) on 16 vCPUs, summing to 26 min.", "Our DFT code, r²SCAN single point, 2 runs (12 atoms): 11 s (144 k-points) and 13 s (72 k-points) on 4 vCPUs (AMD EPYC).", "Our DFT code, r²SCAN single point, 2 runs (95 atoms, 9 k-points, spin-polarised): 2.8 to 5.0 min each on 16 vCPUs (AMD EPYC).", "Together these used 26 vCPU-hours.", "Its runs, timed or not, include those on the perfect crystal, but not any shared ones behind its element's energy."]}}